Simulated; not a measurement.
{"formula": "CaCe(BO3)2", "space_group": "R-3", "property": "effective masses", "method": {"name": "r²SCAN without spin–orbit coupling or phonons, as the bare bands' conductivity masses, averaged over each edge's carriers at 300 K", "program": "The DFT code and BoltzTraP2 26.3.1"}, "notes": ["A carrier's mass is the harmonic mean over directions.", "The distance to the next band is the least at one k-point, among the states within 0.1 eV of the edge.", "Values are capped at 50 mₑ. A heavier mass is only rough, and the interpolation's noise can make it far too light.", "Coordinates of k are in the reciprocal axes of the conventional cell.", "The remaining notes are on the crystal's structure and ground state.", "The gap in r²SCAN is typically 20 to 30% too narrow, by our tests."], "caution": "Some of these results are doubtful; see the notes after them.", "structure": {"cell": {"a": 5.027, "c": 16.92}, "sites": [["Ca", "3a", 0, 0, 0], ["Ce", "3b", 0, 0, 0.5], ["B", "6c", 0, 0, 0.248], ["O", "18f", 0.0094, 0.2786, 0.2476]], "relaxed_in": "r²SCAN", "starting_structure": "a calculated one from the Alexandria database"}, "values": {"electron_mass_mₑ": "over 50", "electron_masses_by_direction_mₑ": {"in the ab plane": "over 50", "along c": "over 50"}, "electron_density_of_states_mass_mₑ": "over 50", "conduction_bottom_at": "zone-boundary point k = (0, 0.5, 1)", "distance_to_the_next_conduction_band_eV": 0.14, "hole_mass_mₑ": 5.8, "hole_masses_by_direction_mₑ": {"in the ab plane": 5.7, "along c": 6.1}, "hole_density_of_states_mass_mₑ": 11, "effective_density_of_valence_states_at_300_K_per_cm3": 9.5e+20, "valence_top_at": "Γ", "distance_to_the_next_valence_band_eV": 0.05}, "ground_state": {"method": "r²SCAN", "program": "dft", "energy_above_hull_meV_per_atom": 55, "magnetic_order": "none"}, "notes_on_the_results": {"notes": ["Electrons, whose edge lies at the zone-boundary point k = (0, 0.5, 1): 220 mₑ in the ab plane and 20000 along c, with a harmonic mean of 320. Their density-of-states mass, with all bands and valleys, is 60 mₑ. At the edge's own wavevector, the next band lies 0.21 eV higher. Among the states within 0.1 eV of the edge, that vertical distance falls to about 0.14 eV.", "The gap of these bands, 2.02 eV, is well under HSE06's with spin–orbit coupling, 3.56, so their edges may be other states than the real ones, or have other shapes.", "The conduction band may be cerium's 4f, which r²SCAN misplaces."], "on_the_method": {"known_error": "We have no test on bands as narrow as its electrons' and holes', whose masses depend strongly on the functional, and whose real carriers often hop as small polarons."}}, "run_times": {"this_property": ["r²SCAN single point with band energies, 3 runs (10 atoms, 81 k-points): from 8 s (bands at 1 k-point) to 14 s (bands at 78 k-points) on 4 vCPUs (Intel Xeon), summing to 33 s.", "r²SCAN single point with band energies, 3 runs (10 atoms, 81 k-points): from 8 s (bands at 320 k-points) to 12 s (bands at 303 k-points) on 16 vCPUs (Intel Xeon), summing to 31 s.", "BoltzTraP2, band interpolation and Boltzmann transport (10 atoms, 8 bands, 394 irreducible k-points): 12 s on 4 vCPUs (AMD EPYC).", "Together these used 11 vCPU-minutes."]}}